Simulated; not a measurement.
{"material": "amorphous SiO₂/largely crystalline HfO₂ with an oxide layer of 50% Gd and 50% Ti", "family": "dipole layers between amorphous silica and largely crystalline hafnia", "design": {"dopant": "Gd", "codopant": "Ti", "share": 50}, "added_cations_1e14_per_cm2": {"Gd": 3.63, "Ti": 3.63}, "method": "Learned potentials made this structure. NEP89 quenched the two films, and PET-MAD relaxed them, and then, with every mass set to 25 u, melted the middle of the stack at 5000 K, held it at 3200 K for 4.5 ps, cooled it to 1400 K in 9 ps and then to 100 K, and relaxed it. r²SCAN in VASP at 420 eV (PAW, Γ point, dipole correction) then relaxed it for up to 12 steps, towards 0.12 eV/Å. Atoms tagged 0 stayed where the potentials put them, and those tagged 2 moved as one body. A threshold shift is the vacuum step of a blank, which is the same stack with a layer of HfO₂, less this stack's. The learned potential is poor for open 4f shells, so it melted Y in place of Gd, and only the DFT relaxation tells the two apart. There Gd is trivalent, with its 4f electrons held in the core, so their levels are left out of the gap. Our DFT code has no PAW file of Eu, Gd or Yb with 4f in the core, so VASP calculated these cells. The undoped ones are our DFT code's.", "check_against_measurements": "This method missed its check: for six elements, differences between mean shifts were 0.32 V off, where 0.25 was allowed and predicting no change gives 0.44. That supports a large change's direction, and not its size. The other quantities are unchecked. Measured with Gd alone, in other stacks: about −0.35 V from a cap of unknown dose, though +0.11 V without the gate's silicon overlayer (Caraveo-Frescas et al., Applied Physics Letters, 2012). Measured with Ti alone, in other stacks: about +0.25 V for 1 nm of its oxide (Maeng et al., Applied Physics Letters 96, 082905, 2010).", "limits": "There is no silicon channel, gate metal or fixed charge, and the layer was put at the interface by hand. The potentials have no explicit long-range electrostatics. PET-MAD's energies favour large dipoles more than r²SCAN's do, so it probably exaggerates differences between layers. The slab's free faces can set its gap. The melt's height is fixed by an assumed volume for each oxide, which the added thickness mostly repeats.", "note": "This is one small glass. Its step scatters from glass to glass by 0.6 to 1.2 V, depending on the layer, so only the mean of many is a prediction. A state's shares are of its weight inside VASP's PAW spheres, and another division would give other shares.", "zero_of_the_shifts": "The blank only adds HfO₂ to HfO₂, which should shift nothing, yet its vacuum step lies 0.26 ± 0.05 V from that of the stack with no layer, for an unknown cause. So the zero of these shifts is unsure by about that much, and those from the blank were mostly more negative than the measured ones.", "threshold_shift_of_all_cells_V": {"mean": -0.309, "standard_error": 0.072, "cells": 126, "mean_from_the_stack_with_no_layer": -0.04}, "r2SCAN": {"vacuum_step_hafnia_less_silica_eV": -1.117, "slab_gap_eV": 2.534, "highest_filled_state_shares": {"O": 0.94, "Si": 0.0, "Hf": 0.06, "Ti": 0.0, "Gd": 0.0}, "lowest_empty_state_shares": {"O": 0.08, "Si": 0.0, "Hf": 0.03, "Ti": 0.88, "Gd": 0.01}, "threshold_shift_V": -0.779, "largest_force_left_eV_per_angstrom": 0.249, "dopants": {"Gd": {"effective_coordination_number": 5.59, "oxygen_bond_angstrom": 2.319, "share_of_its_oxygens_on_Si": 0.22, "share_of_its_oxygens_on_Hf": 0.7}, "Ti": {"effective_coordination_number": 4.33, "oxygen_bond_angstrom": 1.897, "share_of_its_oxygens_on_Si": 0.35, "share_of_its_oxygens_on_Hf": 0.65}}, "Si_O_Si_bridges": 42, "oxygens_on_one_Si": 12, "O_O_bonds": 0}, "structure_from_the_learned_potentials": {"cell_angstrom": [10.5, 10.5, 29.0], "elements": "O O O O Si Si O Si Si Si Si O O Si O O O O Si O O O Si O O O Si Si O Si Si Si Si O O O O Si O O O Si O Si O O O O Si O O O O O O Si Si O Si O O O O O Si O O O O Si O O Hf O O O O O O O O O O O O O O Hf O Hf O Hf O O Hf O O O O O Hf Hf O Hf O O O O O Hf O Hf Hf Hf O Hf O Hf O Hf O O O O O O Hf Hf Hf O Hf O O O Hf Hf Hf O O O O Hf Hf O Ti O O O Gd O Ti O O O O O O Ti O O Gd Gd Gd Ti O O", "tags": "1110011010111111010010010010010001010111011110111000001101001110101001011121111211222112221122121211212122222221122212121212111222121121211211121111111111111111111111", "positions_angstrom": [[1.078, 3.31, 10.481], [2.568, 3.787, 13.913], [4.18, 4.365, 11.97], [1.158, 9.436, 7.231], [10.282, 9.322, 8.037], [0.818, 10.377, 15.217], [7.924, 4.276, 12.888], [3.871, 9.848, 6.545], [3.581, 3.089, 12.835], [7.702, 5.45, 6.496], [3.51, 0.391, 9.302], [4.028, 7.226, 10.966], [0.907, 5.943, 10.872], [10.085, 7.556, 14.675], [4.674, 9.384, 12.875], [5.774, 7.805, 16.015], [6.388, 6.367, 6.297], [0.549, 0.721, 11.522], [8.786, 3.986, 8.889], [4.925, 8.612, 6.375], [10.215, 4.755, 8.864], [4.45, 1.598, 8.866], [5.206, 7.167, 7.058], [9.02, 9.728, 11.843], [5.641, 7.363, 8.623], [8.546, 9.056, 5.457], [5.318, 4.45, 10.754], [4.771, 2.083, 7.353], [7.656, 3.997, 5.762], [1.047, 4.768, 9.731], [1.164, 9.407, 5.619], [3.706, 4.853, 7.953], [9.131, 0.048, 5.86], [4.689, 4.564, 9.256], [3.899, 6.18, 7.018], [8.574, 3.48, 10.38], [9.299, 10.493, 7.49], [7.757, 3.175, 11.76], [6.523, 0.301, 11.77], [2.006, 0.525, 14.389], [9.624, 7.906, 7.576], [0.006, 9.711, 11.197], [2.048, 6.384, 13.233], [7.94, 0.22, 12.54], [4.154, 10.244, 10.604], [0.422, 7.996, 5.211], [2.054, 1.024, 9.546], [9.132, 1.188, 17.726], [5.464, 7.194, 10.231], [3.931, 3.467, 7.121], [6.352, 2.299, 7.221], [4.395, 0.877, 6.31], [0.125, 0.099, 5.153], [2.744, 9.601, 5.36], [8.349, 1.782, 12.421], [1.55, 1.82, 10.861], [9.46, 7.758, 5.941], [0.926, 8.484, 11.79], [7.792, 2.586, 6.567], [8.871, 6.288, 5.72], [6.234, 3.166, 11.117], [6.247, 8.502, 10.812], [6.318, 7.194, 13.601], [8.246, 1.367, 5.578], [5.404, 9.712, 11.447], [8.867, 2.793, 7.778], [2.766, 2.056, 11.885], [2.251, 5.004, 8.652], [7.91, 5.144, 8.102], [0.916, 6.881, 12.189], [3.472, 9.816, 8.133], [10.438, 9.431, 9.617], [10.372, 2.957, 16.872], [1.793, 7.72, 18.453], [1.426, 9.525, 23.844], [7.507, 9.284, 16.713], [3.916, 8.316, 17.475], [7.491, 6.12, 17.762], [3.121, 9.54, 20.128], [6.669, 6.027, 23.847], [5.446, 6.442, 19.298], [3.731, 4.603, 18.044], [1.741, 7.775, 22.027], [9.484, 9.53, 23.794], [9.48, 6.034, 23.801], [6.205, 3.77, 18.646], [1.215, 1.726, 17.9], [5.521, 0.777, 23.415], [4.271, 4.284, 21.834], [8.113, 6.03, 22.325], [5.681, 8.959, 19.071], [7.481, 7.586, 19.205], [4.271, 0.777, 21.829], [6.997, 4.279, 22.031], [0.187, 6.661, 17.965], [6.996, 0.778, 22.03], [3.092, 5.974, 20.234], [4.227, 6.037, 23.792], [9.367, 7.863, 18.493], [10.352, 4.293, 15.161], [5.525, 4.279, 23.418], [6.181, 2.712, 16.739], [6.995, 7.779, 22.033], [8.178, 4.371, 18.936], [1.744, 0.777, 22.027], [9.523, 0.779, 21.841], [9.483, 2.528, 23.796], [6.67, 9.529, 23.847], [1.742, 4.281, 22.021], [2.859, 9.526, 22.311], [4.228, 9.53, 23.784], [1.846, 10.116, 18.51], [3.955, 0.261, 14.189], [0.278, 0.777, 23.422], [9.522, 4.281, 21.842], [5.521, 7.778, 23.419], [8.584, 7.179, 15.16], [0.279, 4.278, 23.422], [3.556, 0.613, 18.146], [0.276, 7.776, 23.425], [0.372, 10.362, 19.687], [1.425, 6.024, 23.845], [8.011, 9.592, 20.136], [1.426, 2.531, 23.838], [7.739, 10.018, 14.052], [3.746, 2.637, 19.833], [8.302, 0.488, 16.022], [2.862, 6.028, 22.313], [8.111, 9.529, 22.323], [4.228, 2.529, 23.783], [3.032, 2.66, 17.804], [6.67, 2.528, 23.842], [1.767, 3.811, 16.553], [8.345, 2.567, 20.079], [8.113, 2.528, 22.321], [3.831, 7.717, 19.555], [2.86, 2.53, 22.309], [6.136, 4.485, 15.699], [10.237, 4.709, 18.329], [9.524, 7.776, 21.841], [8.07, 5.973, 20.219], [4.594, 4.555, 19.802], [9.113, 0.664, 19.685], [4.27, 7.777, 21.831], [1.695, 4.855, 15.032], [3.145, 8.631, 14.738], [4.299, 2.414, 16.36], [1.389, 9.609, 16.561], [8.13, 4.802, 14.877], [8.395, 3.59, 17.008], [2.611, 7.866, 16.207], [10.125, 6.802, 13.24], [0.592, 6.947, 15.891], [7.313, 1.952, 15.309], [6.288, 0.838, 17.81], [10.229, 1.079, 15.466], [3.09, 6.127, 15.75], [5.671, 9.524, 17.152], [5.144, 10.346, 15.638], [6.179, 5.832, 10.825], [5.294, 5.913, 16.991], [5.012, 0.608, 19.737], [4.097, 7.158, 13.129], [7.025, 8.234, 14.767], [4.569, 2.05, 13.568], [10.415, 9.145, 14.572]]}, "structure_after_r2SCAN": {"cell_angstrom": [10.5, 10.5, 29.0], "elements": "O O O O Si Si O Si Si Si Si O O Si O O O O Si O O O Si O O O Si Si O Si Si Si Si O O O O Si O O O Si O Si O O O O Si O O O O O O Si Si O Si O O O O O Si O O O O Si O O Hf O O O O O O O O O O O O O O Hf O Hf O Hf O O Hf O O O O O Hf Hf O Hf O O O O O Hf O Hf Hf Hf O Hf O Hf O Hf O O O O O O Hf Hf Hf O Hf O O O Hf Hf Hf O O O O Hf Hf O Ti O O O Gd O Ti O O O O O O Ti O O Gd Gd Gd Ti O O", "tags": "1110011010111111010010010010010001010111011110111000001101001110101001011121111211222112221122121211212122222221122212121212111222121121211211121111111111111111111111", "positions_angstrom": [[1.113, 3.351, 10.485], [2.561, 3.923, 13.867], [4.197, 4.458, 11.934], [1.158, 9.436, 7.231], [10.282, 9.322, 8.037], [0.785, 10.728, 15.082], [7.962, 4.443, 12.718], [3.871, 9.848, 6.545], [3.59, 3.212, 12.819], [7.702, 5.45, 6.496], [3.539, 0.374, 9.325], [4.162, 7.312, 11.082], [0.918, 5.994, 10.858], [10.17, 7.886, 14.592], [4.975, 9.425, 12.926], [5.582, 8.218, 15.604], [6.388, 6.367, 6.297], [0.566, 0.784, 11.526], [8.786, 3.986, 8.889], [4.925, 8.612, 6.375], [10.207, 4.771, 8.883], [4.45, 1.598, 8.866], [5.206, 7.167, 7.058], [9.054, 9.795, 11.839], [5.641, 7.363, 8.623], [8.546, 9.056, 5.457], [5.342, 4.5, 10.732], [4.771, 2.083, 7.353], [7.656, 3.997, 5.762], [1.049, 4.803, 9.731], [1.164, 9.407, 5.619], [3.706, 4.853, 7.953], [9.131, 0.048, 5.86], [4.694, 4.594, 9.245], [3.899, 6.18, 7.018], [8.582, 3.428, 10.339], [9.299, 10.493, 7.49], [7.761, 3.24, 11.72], [6.619, 0.388, 11.613], [1.993, 0.874, 14.27], [9.624, 7.906, 7.576], [0.033, 9.779, 11.18], [2.089, 6.48, 13.179], [7.988, 0.349, 12.47], [4.195, 10.243, 10.649], [0.422, 7.996, 5.211], [2.093, 1.018, 9.588], [9.11, 1.684, 17.604], [5.541, 7.232, 10.241], [3.931, 3.467, 7.121], [6.352, 2.299, 7.221], [4.395, 0.877, 6.31], [0.125, 0.099, 5.153], [2.744, 9.601, 5.36], [8.393, 1.897, 12.408], [1.582, 1.866, 10.87], [9.46, 7.758, 5.941], [0.998, 8.569, 11.726], [7.792, 2.586, 6.567], [8.871, 6.288, 5.72], [6.234, 3.201, 11.095], [6.37, 8.55, 10.731], [6.642, 7.139, 13.581], [8.246, 1.367, 5.578], [5.526, 9.739, 11.408], [8.867, 2.793, 7.778], [2.81, 2.108, 11.891], [2.251, 5.004, 8.652], [7.91, 5.144, 8.102], [0.959, 6.982, 12.14], [3.472, 9.816, 8.133], [10.437, 9.478, 9.609], [10.315, 3.365, 16.692], [1.809, 8.191, 18.334], [1.389, 10.051, 23.667], [7.389, 9.536, 16.541], [3.933, 8.629, 17.306], [7.417, 6.626, 17.597], [3.107, 10.035, 19.958], [6.632, 6.553, 23.669], [5.424, 6.923, 19.202], [3.626, 5.13, 17.957], [1.704, 8.301, 21.85], [9.447, 10.056, 23.617], [9.443, 6.56, 23.624], [6.16, 4.282, 18.457], [1.218, 2.14, 17.677], [5.484, 1.303, 23.238], [4.234, 4.81, 21.657], [8.076, 6.556, 22.147], [5.647, 9.424, 18.866], [7.471, 8.074, 18.996], [4.234, 1.303, 21.652], [6.959, 4.805, 21.854], [0.232, 7.088, 17.884], [6.958, 1.304, 21.853], [3.06, 6.481, 20.096], [4.19, 6.563, 23.615], [9.374, 8.288, 18.294], [10.358, 4.57, 14.952], [5.488, 4.805, 23.241], [6.258, 3.183, 16.563], [6.958, 8.305, 21.856], [8.148, 4.873, 18.771], [1.707, 1.303, 21.85], [9.486, 1.305, 21.663], [9.446, 3.054, 23.618], [6.633, 10.055, 23.669], [1.704, 4.807, 21.844], [2.822, 10.052, 22.133], [4.191, 10.056, 23.606], [1.834, 10.624, 18.334], [3.88, 0.401, 13.938], [0.241, 1.303, 23.244], [9.485, 4.807, 21.664], [5.483, 8.304, 23.242], [8.698, 7.587, 15.171], [0.242, 4.804, 23.245], [3.559, 1.107, 18.018], [0.239, 8.302, 23.248], [0.35, 10.85, 19.496], [1.388, 6.55, 23.668], [7.971, 10.126, 19.951], [1.388, 3.057, 23.661], [7.726, 10.263, 14.003], [3.709, 3.146, 19.702], [8.192, 0.837, 16.021], [2.824, 6.555, 22.136], [8.074, 10.055, 22.146], [4.191, 3.056, 23.606], [3.012, 3.157, 17.69], [6.632, 3.054, 23.665], [1.7, 4.291, 16.485], [8.28, 3.077, 19.912], [8.076, 3.054, 22.144], [3.802, 8.199, 19.416], [2.823, 3.056, 22.131], [6.132, 4.908, 15.493], [10.181, 5.16, 18.179], [9.486, 8.302, 21.663], [8.049, 6.483, 20.04], [4.558, 5.061, 19.658], [9.108, 1.175, 19.553], [4.233, 8.303, 21.654], [1.678, 5.142, 14.847], [3.013, 8.904, 14.474], [4.348, 3.014, 16.335], [1.399, 9.978, 16.425], [8.094, 5.3, 14.59], [8.355, 4.067, 16.865], [2.606, 8.198, 16.042], [10.172, 6.996, 13.219], [0.671, 7.287, 15.81], [7.347, 2.3, 15.166], [6.398, 1.212, 17.49], [10.14, 1.349, 15.365], [3.169, 6.49, 15.535], [5.567, 9.884, 16.949], [4.754, 10.776, 15.609], [6.243, 5.852, 10.78], [5.242, 6.314, 16.854], [5.068, 1.094, 19.571], [4.248, 7.224, 13.29], [7.091, 8.489, 14.619], [4.616, 2.209, 13.538], [10.519, 9.444, 14.369]]}, "run_times": ["melt and quench of 2 cells with the learned potential PET-MAD, 64 runs (166 atoms): 3,699 to 5,642 s each on 4 vCPUs (AMD EPYC).", "r²SCAN relaxation in VASP, 128 runs (166 atoms): 1,316 to 18,866 s each on 16 vCPUs (AMD EPYC, Intel Xeon).", "HSE06 single point in VASP, 4 runs (166 atoms): 1,279 to 2,992 s each on 16 vCPUs (AMD EPYC, Intel Xeon)."]}